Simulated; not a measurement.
{"formula": "TlAg2CaF8", "space_group": "P2/m", "property": "orbital make-up of the electronic states", "method": {"name": "r²SCAN, with Löwdin's projections of the states", "program": "our DFT code", "known_error": "In our tests on 61 crystals, our DFT code and VASP agreed within 0.05 eV on a centre and 1 point on a share nine times in ten, but another choice of orbitals often changes a share by 10 to 60% of itself, and typically moves a centre by 0.1 eV, or by 0.3 for an early metal's d and 0.7 for a metal's p."}, "notes": ["Our DFT code projects the states on free atoms' orbitals, made orthogonal by Löwdin's method, and our own script averages over energy, so counts and shares are approximate.", "A shell's centre is the mean energy of the middle 80% of its filled states, over all its element's atoms, and its marks are the means around their 10% and 90% points. Its count includes its share of the bonds, so a formally empty shell has one too.", "What a shell has below the lowest energy that is counted, as in the 2s bands of N, O and F, is left out, so its count can be short.", "Energies are from the Fermi level, and states are counted down to −12 eV, or −17 for Tl 6s. A shell may have gaps between its marks, so its centre is a mean and needn't be a level. Weight in a distant band can pull a mark far out, and the centre too.", "Densities of states are of both spins, and are converged to about 5%, except beside narrow peaks and in dips. Those at the Fermi level are averaged over about 0.1 eV, so beside a steep edge they take in its tail.", "The rest of the states lies in shells that aren't named, such as most elements' outer s, or in no orbital, as between the atoms. Most metals' empty p shells aren't projected on, so their neighbours' counts and shares take in part of that weight.", "The empty d shell of Ca is projected on for the shares, and not for the counts.", "The d shell of Ca is wide enough to take in part of the neighbours' states, so its weight at the Fermi level can be too high.", "These states are calculated without spin–orbit coupling, which would split Tl 6p.", "The remaining notes are on the crystal's structure and ground state.", "Without a U, r²SCAN can turn an insulating oxide or halide with moments into a metal.", "r²SCAN can give a metal moments that are too large, or that the real one lacks, and can choose the wrong order."], "caution": "The crystal's structure or ground state is in some doubt; see the notes after the results.", "values": {"filled_shells": {"Tl 6s": {"electrons_per_atom": 0.7, "centre_eV": -6.76, "lower_mark_eV": -7.1, "upper_mark_eV": -5.5}, "Tl 6p": {"electrons_per_atom": 0.5, "centre_eV": -4.77, "lower_mark_eV": -5.3, "upper_mark_eV": -2.8}, "Ag 4d": {"electrons_per_atom": 9.6, "centre_eV": -1.7, "lower_mark_eV": -4.2, "upper_mark_eV": -0.7}, "F 2p": {"electrons_per_atom": 5.7, "centre_eV": -3.76, "lower_mark_eV": -5.3, "upper_mark_eV": -2.1}}, "states_at_the_fermi_level_per_eV_per_atom": 0.3, "mean_states_per_eV_per_atom_in_ranges_from_the_fermi_level": {"−1.5 to 0 eV": 0.65, "−0.3 to 0 eV": 0.27, "0 to 0.3 eV": 0.28, "0 to 1.5 eV": 0.061}, "shares_at_the_fermi_level_percent": {"Ag 4d": 69, "F 2p": 28, "the rest": 2}, "states_at_the_fermi_level_per_eV_per_atom_of_its_element": {"Tl 6s": 0.006, "Tl 6p": 0.008, "Ag 4d": 1.25, "Ca 3d": 0.009, "F 2p": 0.13}}, "structure": {"cell": {"a": 5.511, "b": 3.977, "c": 7.523, "beta": 93.24}, "sites": [["Tl", "1a", 0, 0, 0], ["Ag", "2n", 0.4994, 0.5, 0.2533], ["Ca", "1c", 0, 0, 0.5], ["F", "2m", 0.2313, 0, 0.25], ["F", "2m", 0.2367, 0, 0.7734], ["F", "2n", 0.2357, 0.5, 0.014], ["F", "2n", 0.2442, 0.5, 0.5122]], "relaxed_in": "r²SCAN", "starting_structure": "a calculated one from the Alexandria database"}, "ground_state": {"method": "r²SCAN", "program": "our DFT code", "energy_above_hull_meV_per_atom": 29, "magnetic_order": "ferromagnetic", "kind_of_order_is_decided_in_this_method": false}, "notes_on_the_results": {"notes": ["Within 1.5 eV of the Fermi level the density of states, per eV and atom and averaged over about 0.1 eV, is highest (1.53) at −0.85 eV. It stays above half of that from −1.13 to −0.63 eV. Unaveraged, it is under 0.002, as in a gap or a very light band, from about +0.23 to +1.23 eV.", "The remaining notes are on the crystal's structure and ground state.", "The magnetic order is undecided, since the lowest states are too close to rank with confidence.", "The ground state's Fermi level lies about 0.2 eV above a gap of about 0.3 eV, with 1 electron between them for every 12 atoms, and about 0.2 eV below a gap of about 1.0 eV, with 1 hole between them for every 12 atoms."]}, "run_times": {"this_property": ["Our DFT code, r²SCAN single point with density of states, 2 runs (12 atoms, 315 k-points, 1,836-point k-mesh for the density of states, spin-polarised): 49 to 98 s each on 16 vCPUs.", "Of these, the runs added for the analysis of the shells (methods run: r²SCAN) used 13 vCPU-minutes.", "Of these, the runs added for the analysis of the Fermi level (methods run: r²SCAN) used 26 vCPU-minutes.", "A calculation may also rest on runs that weren't added for it."]}}